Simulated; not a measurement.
{"formula": "FeNiSi2", "space_group": "Cm", "property": "magnetic moments under pressure", "method": {"name": "r²SCAN, from cells of slightly less and more volume with the shape and atoms relaxed, at 0 K", "program": "dft", "known_error": "In our tests of r²SCAN on three strongly magnetic metals, the net moment's fall with pressure was within 12% of the measured one in two of them, but three times too small in YFe₂, and in 29 crystals whose d ln m/d ln V was 1 or more, another meta-GGA found no magnetic order in half, and typically differed by a factor of two in the rest."}, "notes": ["The remaining notes are on the crystal's structure and ground state.", "r²SCAN puts the magnetic metals Cr, Fe and Co too low in energy beside many of their compounds, so one that has been made can seem unstable, most of all where that element is among its competing phases.", "r²SCAN can give a metal moments that are too large, or that the real one lacks, and can choose the wrong order."], "values": {"log_moment_slope_with_log_volume": 4.64, "hydrostatic_bulk_modulus_GPa": 202}, "structure": {"cell": {"a": 8.138, "b": 2.843, "c": 3.892, "beta": 105.24}, "sites": [["Fe", "2a", 0, 0, 0], ["Ni", "2a", 0.2318, 0, 0.6139], ["Si", "2a", 0.4929, 0, 0.4834], ["Si", "2a", 0.7337, 0, 0.1173]], "relaxed_in": "r²SCAN", "starting_structure": "a calculated one from the Alexandria database"}, "ground_state": {"method": "r²SCAN", "program": "dft", "energy_above_hull_meV_per_atom": 71, "magnetic_order": "antiferromagnetic"}, "notes_on_the_results": {"notes": ["With 2% less and more volume (steps of 0.02 in ln V), and the shape and atoms relaxed, in the same magnetic order, the pressure changes by +4.25 and −3.84 GPa, which is a bulk modulus of 202 GPa. Each 1% of volume changes a by 0.22%, b by 0.52% and c by 0.24%, and the angles too.", "The integral of the spin density's size, which is 0.25 μB per atom, changes by −9.16% when squeezed and by +9.38% when stretched, so d ln m/d ln V is 4.64.", "The remaining notes are on the crystal's structure and ground state.", "The crystal lies 71 meV per atom above another structure of this formula, one from our own calculations in space group R3."]}, "run_times": {"this_property": ["r²SCAN relaxation in a fixed cell, 7 runs (8 atoms, 1,000 k-points, spin-polarised): from 20 s (2 steps) to 54 s (3 steps) on 16 vCPUs, summing to 3.9 min."]}}